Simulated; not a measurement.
{"subject": "β-Ga₂O₃ with Zr on 4.17% of the Ga sites (1.6×10²¹ cm⁻³)", "series": ["Dopants on 4.17% of the Ga sites of β-Ga₂O₃ (1.6×10²¹ cm⁻³)", "Zr on Ga in β-Ga₂O₃"], "host": {"name": "β-Ga₂O₃", "space_group": "C2/m", "conventional_vectors_ang": {"a": [12.256, 0.0, 0.005], "b": [0.0, 3.04, 0.0], "c": [-1.389, 0.0, 5.641]}, "about": "Its lattice was relaxed beforehand in our DFT code, with r²SCAN.", "conduction_edge_at": "Γ", "valence_edge_at": "a point 0.70 Å⁻¹ from Γ"}, "cell": {"about": "One neutral dopant in a periodic cell with the undoped lattice, so the dopants form an ordered array, all of them substitutional, with no pairs, clusters or compensating defects. It doesn't show whether so much can be dissolved, or how much of it would be active in a real sample. In particular, one neutral dopant can't form a negative DX centre by taking another's electron.", "formula": "Ga23O36Zr", "nearest_dopants_apart_ang": 8.7, "vectors_ang": [[4.74, 4.56, 5.643], [-4.74, 4.56, -5.643], [-7.517, 4.56, 5.638]]}, "structure": {"method": "r²SCAN in VASP 6.6.1 (our patched build), on a k-mesh of 3×3×3, through Γ, with our own optimiser. PBEsol first relaxed 12 starts with no symmetry in a cell of 60 atoms: the dopant on each of the 2 distinct sites, and on the best one or two, with its neighbours moved out or in, with a bond broken in either of two ways, and shaken. r²SCAN then relaxed the lowest few there, each with the symmetry that it nearly had, and the best once more with no symmetry and a bond stretched. A form with less symmetry is taken only if it's lower by about 0.03 eV. In r²SCAN, a dopant whose valence differs from the replaced atom's began with a moment, and unless one is given lost it, or was lower without it. A hybrid's own relaxation, which wasn't run, might trap a carrier that this leaves free.", "site": "Ga 4i, beside 6 O", "point_group": "m", "keeps_the_site's_symmetry": true, "dopant's_move_ang": 0.14, "bonds_ang": ["O 2.010", "O 2.010", "O 2.027", "O 2.126", "O 2.187", "O 2.187"], "the_replaced_atom's_bonds_ang": ["O 1.938", "O 1.945", "O 1.945", "O 2.012", "O 2.073", "O 2.073"], "atoms_near_the_dopant_ang": ["Zr 0.000 0.000 0.000", "O -0.399 -1.631 1.105", "O -0.399 1.632 1.105", "O 2.015 0.000 0.218", "O -1.958 0.000 -0.827", "O 0.165 1.548 -1.535", "O 0.165 -1.548 -1.535", "Ga 0.000 3.096 -0.152", "Ga 0.000 -3.096 -0.152", "O 1.096 0.000 2.990", "Ga -1.733 1.530 -2.246", "Ga -1.733 -1.529 -2.246", "Ga 0.106 1.553 2.893", "Ga 0.106 -1.553 2.893", "Ga -3.317 0.000 0.478", "Ga 2.987 -1.561 0.495", "Ga 2.987 1.561 0.495", "O -2.734 0.000 2.225", "O 2.477 0.000 -2.554", "Ga 1.497 1.528 -2.864", "Ga 1.496 -1.528 -2.864", "O 1.901 -3.029 0.214", "O 1.901 3.029 0.214", "O -1.354 0.000 -3.374", "O -1.900 3.042 -0.836", "O -1.900 -3.041 -0.836"], "other_forms": [{"energy_over_it_eV": 0.78, "site": "Ga 4i, beside 4 O", "point_group": "m", "keeps_the_site's_symmetry": true, "dopant's_move_ang": 0.14, "bonds_ang": ["O 1.939", "O 1.949", "O 1.949", "O 1.976"]}]}, "lattice_strain": {"method": "r²SCAN in VASP 6.6.1 (our patched build): the doped cell's stress, less the undoped cell's and corrected for the plane waves' cutoff and the forces left on its atoms, over the host's stiffness. This is the strain that would free the cell, to first order, averaged over the dopant's orientations. It includes the free carriers' own effect. The bands below are at the undoped lattice, and the gap's further change is the undoped host's under this strain, in r²SCAN.", "known_error": "Against measured lattices, for 17 dopants in Si, Ge, diamond, GaAs, GaSb and two oxides, the median error in the strain over the dopants' density was 0.25 Å³, or 9%, with every sign right, which passed our check. In those oxides, Nb's in SrTiO₃ was 1% too large, and Sn's in In₂O₃ 37% too small. It has no layered host.", "mean_linear_strain_percent": 0.776, "by_axis_percent": {"along a": 0.918, "along b": 0.816, "normal to a and b": 0.593}, "linear_strain_over_the_dopants'_density_ang3": 4.89, "gap's_further_change_eV": -0.186}, "bands": {"method": "Each method is a self-consistent run in VASP 6.6.1 (our patched build) on the structure above, with a Gaussian smearing of 0.08 eV and no spin–orbit coupling. Our own script unfolds its orbitals by projecting them on the host's Bloch states. A doped cell's band edge is where most of the weight of the host's edge state has gone, so the dopant's own states may lie in the gap beyond it. Where the dopant splits degenerate states, an edge or valley is the mean of those that fold onto one k-point of the cell. Changes are from the same cell with no dopant, and an edge's own shift is against the mean potential at the cores of the host's atoms beyond the dopant's neighbours. A share on an atom is that of the weight within all the atoms' spheres. Carriers count as free where over half of their orbital (or 35%, if that gives a whole number of them) lies on the host's few states nearest the edge, or nearly all on its nearest dozen, and the edge itself holds some. Two filled orbitals that share one such state evenly count as one. The plane waves reach 430 eV, with the PAW files Ga_d_GW, O_GW and Zr_sv. The undoped host's Fermi surface for that many carriers comes from fine k-meshes of its primitive cell, in the same method, at 0 K, and gives the rigid bands' values. The unfolded band's shift and slope at one pair of k-points then give the values with the dopant, and those with the same carriers in a uniform background in its place. Those points lie away from the array's Bragg planes, on HSE06's surface for the nearest of 0.5, 1, 2 or 3 carriers in the cell. An ordered array also slows an orbital just by mixing in the host's states that it folds nearby, as a random alloy wouldn't. So the slope is divided by that which the same mixture of up to 14 of the nearest would have in the rigid bands. The Fermi level and the edges keep the array's repulsion between those states, except among nearly level ones, whose mean is taken. The optical mass is ne²/ε₀ωp², with ωp unscreened, so a measured plasma edge lies lower by about √ε∞. It has no enhancement by phonons. None of these functionals has the carriers' dynamical screening, which narrows a real doped crystal's gap, and only the hybrid has part of their exchange. The absorption edge is the lowest vertical transition that the carriers don't block, whether or not it's allowed, with no excitons or band tails. The band that holds no carriers is taken to shift as its edge does. The array folds host states near the conduction edge onto each other, and the dopant's self-consistent potential mixes them. The scattering potential is the root-mean-square matrix element between those that first become nearly level, about 1.21 eV from the edge and 0.67 Å⁻¹ apart, times the cell's volume. Where a second band is nearly level at the same wavevector, the mean includes the element with it too, which may be zero by symmetry. In the Born approximation the rate of scattering between them goes as its square. It isn't a mobility, and says nothing of scattering between other states. It's left out where the dopant mixes them strongly with further levels. Levels are from the doped cell's valence edge, and their ranges are over the k-points that were run. The dopant's own are the states with over a quarter of their weight on it, within the energies that were looked at.", "known_error": "The masses missed our check against measured plasma energies: for 10 pairs of host and dopant, HSE06's median error was 32%, and the meta-GGAs' 19 to 34%. In HSE06, Mo in In₂O₃ got no mass, and counts as a miss. P in Ge was within 1%, Sn in In₂O₃ about 10% too light, C in GaAs 45% too heavy, and Nb in SrTiO₃ 65% too light. Two labs' masses for Al in ZnO themselves differ by a factor of 1.8. The rise of the absorption edge, or of the Fermi level over the valence edge, missed our check: for 10 donors in oxides and GaN, HSE06's was always above the measured one, by a median of 0.24 eV, or 82%, and the meta-GGAs' by 0.23 to 0.29 eV. It had the right order in 39 of the 41 pairs of one lab's samples that differ by over 0.05 eV. The gap's narrowing by carriers missed our check: for Si in β-Ga₂O₃ and Zn in GaAs, HSE06 gave only about 12% of that inferred from measurements, and the meta-GGAs about 5%. In our tests on F in ZnO and Al in Si, a cutoff of 620 eV with finer grids moved the meta-GGAs' change of gap, Fermi level and mass by at most 1%. For Al in 54 atoms of Si, a finer k-mesh moved HSE06's by 3%, 1% and under 1%. The array's shape matters. For 147 dopants in two shapes of cell, scaled to one concentration, r²SCAN's change of gap differed by a median of 0.012 eV (28% of it), and for one in ten by over 0.04 eV, or more than its own size. Between two shapes of cell, for 120 donors and acceptors in r²SCAN, the dopant's effect on the Fermi level differed by a median of 0.006 eV (2% of its depth), and for one in ten by over 0.04 eV (9%). Its effect on the mass differed by under 4% of the mass for nine in ten.", "HSE06, a screened hybrid": {"k_mesh": "2×2×2, shifted off Γ", "spin": "It was run without spin.", "outcome": "Each dopant gives 1 free electron to the host's conduction band, or 1.6×10²¹ cm⁻³.", "undoped_gap_eV": 4.149, "gap_change_eV": -0.023, "conduction_edge": {"shift_eV": -0.091, "weight_kept_percent": 96, "on_the_dopant_percent": 0.9}, "valence_edge": {"shift_eV": -0.068, "weight_kept_percent": 94, "on_the_dopant_percent": 0.0}, "free_electrons": {"with_the_dopant": {"fermi_level_above_the_conduction_edge_eV": 1.385, "fermi_level_above_the_valence_edge_eV": 5.511, "absorption_edge's_rise_eV": 1.376, "optical_mass_in_electron_masses": 0.456, "unscreened_plasma_energy_eV": 2.19}, "undoped_in_a_uniform_background": {"gap_change_eV": -0.168, "fermi_level_above_the_conduction_edge_eV": 1.434, "absorption_edge's_rise_eV": 1.28, "optical_mass_in_electron_masses": 0.449, "unscreened_plasma_energy_eV": 2.21}, "undoped_with_rigid_bands": {"fermi_level_above_the_conduction_edge_eV": 1.371, "absorption_edge's_rise_eV": 1.385, "optical_mass_in_electron_masses": 0.465, "optical_mass_by_axis": {"along a": 0.481, "along b": 0.46, "normal to a and b": 0.456}, "unscreened_plasma_energy_eV": 2.17, "states_at_the_fermi_level_per_eV_cm3": 2.2e+21}}, "band_at_the_fermi_surface": {"slope_over_the_undoped_band's": 1.02, "with_only_the_seven_nearest_put_down_to_the_array": 1.01, "with_the_array's_own_slowing": 1.0, "weight_kept_percent": 96, "on_the_dopant_percent": 0.9, "mostly_in_its_shell": "d", "on_the_replaced_atom_when_undoped_percent": 2.1}, "scattering_potential_for_electrons_eV_ang3": 6.0, "dopant's_own_levels": [{"shell": "d", "lies": "in the conduction band", "mean_eV": 6.5, "range_eV": [6.15, 6.81], "filled_percent": 0, "on_the_dopant_percent": 61}], "energies_looked_at_eV": [-1.2, 7.6]}, "r²SCAN, a meta-GGA": {"k_mesh": "4×4×4, shifted off Γ", "spin": "It was run without spin.", "outcome": "Each dopant gives 1 free electron to the host's conduction band, or 1.6×10²¹ cm⁻³.", "undoped_gap_eV": 2.964, "gap_change_eV": 0.132, "conduction_edge": {"shift_eV": 0.063, "weight_kept_percent": 95, "on_the_dopant_percent": 0.9}, "valence_edge": {"shift_eV": -0.068, "weight_kept_percent": 94, "on_the_dopant_percent": 0.0}, "free_electrons": {"with_the_dopant": {"fermi_level_above_the_conduction_edge_eV": 1.311, "fermi_level_above_the_valence_edge_eV": 4.407, "absorption_edge's_rise_eV": 1.448, "optical_mass_in_electron_masses": 0.491, "unscreened_plasma_energy_eV": 2.11}, "undoped_in_a_uniform_background": {"gap_change_eV": -0.02, "fermi_level_above_the_conduction_edge_eV": 1.364, "absorption_edge's_rise_eV": 1.349, "optical_mass_in_electron_masses": 0.483, "unscreened_plasma_energy_eV": 2.13}, "undoped_with_rigid_bands": {"fermi_level_above_the_conduction_edge_eV": 1.358, "absorption_edge's_rise_eV": 1.363, "optical_mass_in_electron_masses": 0.484, "optical_mass_by_axis": {"along a": 0.501, "along b": 0.479, "normal to a and b": 0.474}, "unscreened_plasma_energy_eV": 2.13, "states_at_the_fermi_level_per_eV_cm3": 2.3e+21}, "rigid_bands'_change_with_spin_orbit_coupling": {"fermi_level's_depth_eV": 0.0, "optical_mass_percent": 0}}, "band_at_the_fermi_surface": {"slope_over_the_undoped_band's": 0.99, "with_only_the_seven_nearest_put_down_to_the_array": 0.98, "with_the_array's_own_slowing": 0.96, "weight_kept_percent": 96, "on_the_dopant_percent": 0.9, "mostly_in_its_shell": "d", "on_the_replaced_atom_when_undoped_percent": 2.0}, "scattering_potential_for_electrons_eV_ang3": 7.0, "dopant's_own_levels": [{"shell": "d", "lies": "in the conduction band", "mean_eV": 5.23, "range_eV": [4.8, 5.52], "filled_percent": 0, "on_the_dopant_percent": 67}], "energies_looked_at_eV": [-1.2, 6.6]}, "TASK, a meta-GGA made for band gaps": {"k_mesh": "4×4×4, shifted off Γ", "spin": "It was run without spin.", "outcome": "Each dopant gives 1 free electron to the host's conduction band, or 1.6×10²¹ cm⁻³.", "undoped_gap_eV": 4.058, "gap_change_eV": 0.094, "conduction_edge": {"shift_eV": 0.021, "weight_kept_percent": 96, "on_the_dopant_percent": 0.8}, "valence_edge": {"shift_eV": -0.073, "weight_kept_percent": 93, "on_the_dopant_percent": 0.0}, "free_electrons": {"with_the_dopant": {"fermi_level_above_the_conduction_edge_eV": 1.239, "fermi_level_above_the_valence_edge_eV": 5.39, "absorption_edge's_rise_eV": 1.339, "optical_mass_in_electron_masses": 0.501, "unscreened_plasma_energy_eV": 2.09}, "undoped_in_a_uniform_background": {"gap_change_eV": -0.056, "fermi_level_above_the_conduction_edge_eV": 1.288, "absorption_edge's_rise_eV": 1.239, "optical_mass_in_electron_masses": 0.489, "unscreened_plasma_energy_eV": 2.11}, "undoped_with_rigid_bands": {"fermi_level_above_the_conduction_edge_eV": 1.279, "absorption_edge's_rise_eV": 1.285, "optical_mass_in_electron_masses": 0.492, "optical_mass_by_axis": {"along a": 0.517, "along b": 0.482, "normal to a and b": 0.479}, "unscreened_plasma_energy_eV": 2.11, "states_at_the_fermi_level_per_eV_cm3": 2.4e+21}}, "band_at_the_fermi_surface": {"slope_over_the_undoped_band's": 0.98, "with_only_the_seven_nearest_put_down_to_the_array": 0.98, "with_the_array's_own_slowing": 0.96, "weight_kept_percent": 95, "on_the_dopant_percent": 1.4, "mostly_in_its_shell": "d", "on_the_replaced_atom_when_undoped_percent": 2.1}, "scattering_potential_for_electrons_eV_ang3": 6.0, "dopant's_own_levels": [{"shell": "d", "lies": "in the conduction band", "mean_eV": 5.95, "range_eV": [5.61, 6.19], "filled_percent": 0, "on_the_dopant_percent": 71}], "energies_looked_at_eV": [-1.2, 7.7]}, "LAK, a meta-GGA made for gaps and bonding": {"k_mesh": "4×4×4, shifted off Γ", "spin": "It was run without spin.", "outcome": "Each dopant gives 1 free electron to the host's conduction band, or 1.6×10²¹ cm⁻³.", "undoped_gap_eV": 3.243, "gap_change_eV": 0.141, "conduction_edge": {"shift_eV": 0.072, "weight_kept_percent": 95, "on_the_dopant_percent": 0.9}, "valence_edge": {"shift_eV": -0.069, "weight_kept_percent": 94, "on_the_dopant_percent": 0.0}, "free_electrons": {"with_the_dopant": {"fermi_level_above_the_conduction_edge_eV": 1.293, "fermi_level_above_the_valence_edge_eV": 4.676, "absorption_edge's_rise_eV": 1.437, "optical_mass_in_electron_masses": 0.491, "unscreened_plasma_energy_eV": 2.11}, "undoped_in_a_uniform_background": {"gap_change_eV": -0.009, "fermi_level_above_the_conduction_edge_eV": 1.343, "absorption_edge's_rise_eV": 1.338, "optical_mass_in_electron_masses": 0.482, "unscreened_plasma_energy_eV": 2.13}, "undoped_with_rigid_bands": {"fermi_level_above_the_conduction_edge_eV": 1.339, "absorption_edge's_rise_eV": 1.343, "optical_mass_in_electron_masses": 0.483, "optical_mass_by_axis": {"along a": 0.498, "along b": 0.477, "normal to a and b": 0.475}, "unscreened_plasma_energy_eV": 2.13, "states_at_the_fermi_level_per_eV_cm3": 2.3e+21}}, "band_at_the_fermi_surface": {"slope_over_the_undoped_band's": 0.98, "with_only_the_seven_nearest_put_down_to_the_array": 0.98, "with_the_array's_own_slowing": 0.96, "weight_kept_percent": 95, "on_the_dopant_percent": 1.2, "mostly_in_its_shell": "d", "on_the_replaced_atom_when_undoped_percent": 2.1}, "scattering_potential_for_electrons_eV_ang3": 4.0, "dopant's_own_levels": [{"shell": "d", "lies": "in the conduction band", "mean_eV": 5.37, "range_eV": [4.95, 5.69], "filled_percent": 0, "on_the_dopant_percent": 69}], "energies_looked_at_eV": [-1.1, 6.9]}, "agreement": "The methods agree on the number of free carriers. At the undoped lattice the gap narrows in HSE06, and widens in r²SCAN, TASK and LAK. Against the rigid bands', the optical mass changes by no more than 8% in HSE06, r²SCAN, TASK and LAK."}, "run_times": ["PBEsol relaxation of a doped cell in VASP, 12 runs (60 atoms): 309 to 1,233 s each on 8 vCPUs (AMD EPYC, Intel Xeon).", "r²SCAN relaxation of a doped cell in VASP, 8 runs (60 atoms): 523 to 3,665 s each on 32 vCPUs (AMD EPYC, Intel Xeon).", "r²SCAN bands of the doped cell in VASP (60 atoms): 1,264 s on 32 vCPUs (AMD EPYC).", "r²SCAN stress of the doped cell in VASP (60 atoms): 1,259 s on 32 vCPUs (AMD EPYC).", "r²SCAN stress of the undoped cell in VASP (60 atoms): 1,383 s on 32 vCPUs (AMD EPYC).", "r²SCAN bands of the undoped cell in VASP (60 atoms): 1,016 s on 32 vCPUs (AMD EPYC).", "r²SCAN bands of the undoped cell with carriers in a uniform background in VASP (60 atoms): 977 s on 32 vCPUs (AMD EPYC).", "TASK bands of the doped cell in VASP (60 atoms): 766 s on 32 vCPUs (Intel Xeon).", "TASK bands of the undoped cell in VASP (60 atoms): 1,125 s on 32 vCPUs (AMD EPYC).", "TASK bands of the undoped cell with carriers in a uniform background in VASP (60 atoms): 1,219 s on 32 vCPUs (AMD EPYC).", "LAK bands of the doped cell in VASP (60 atoms): 929 s on 32 vCPUs (AMD EPYC).", "LAK bands of the undoped cell in VASP (60 atoms): 1,066 s on 32 vCPUs (AMD EPYC).", "LAK bands of the undoped cell with carriers in a uniform background in VASP (60 atoms): 784 s on 32 vCPUs (AMD EPYC).", "HSE06 bands of the doped cell in VASP (60 atoms): 5,461 s on 32 vCPUs (AMD EPYC).", "HSE06 bands of the undoped cell in VASP (60 atoms): 4,177 s on 32 vCPUs (AMD EPYC).", "HSE06 bands of the undoped cell with carriers in a uniform background in VASP (60 atoms): 4,027 s on 32 vCPUs (AMD EPYC)."]}